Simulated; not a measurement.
{"formula": "LaY4P5", "space_group": "Immm", "property": "Bader charges", "method": {"name": "r²SCAN, with Bader's analysis of the density", "program": "our DFT code", "known_error": "In our tests on over 100 crystals, our DFT code's and VASP's mean charges of an element differed by 0.01 e in the median, and by about 0.3 e at most, in perchlorates, where our DFT code's match a calculation with all the electrons."}, "notes": ["Sites are numbered by element in the order of the structure's list, and are given only where an element's atoms differ by 0.05 e or more.", "A Bader charge is not an oxidation state: in a salt it's usually smaller, and in an alloy it also counts how the atoms share the space.", "Our own script averages the atoms' charges, and gives any maximum of the density on a bond between two like atoms of a non-metal or metalloid to those atoms.", "Electrons between the atoms, as in an electride, count as an atom's unless the density has a maximum there."], "values": {"mean_charges_e": {"La": 1.69, "Y": 1.87, "P": -1.83}, "charges_of_unlike_sites_e": {"P1": -1.81, "P2": -1.81, "P3": -1.87}, "mean_basin_volumes_Å3": {"La": 20.9, "Y": 15.3, "P": 31.5}}, "structure": {"cell": {"a": 4.07, "b": 5.774, "c": 20.389}, "sites": [["La", "2a", 0, 0, 0], ["Y", "4i", 0, 0, 0.2024], ["Y", "4i", 0, 0, 0.3982], ["P", "2d", 0.5, 0, 0.5], ["P", "4j", 0.5, 0, 0.1055], ["P", "4j", 0.5, 0, 0.3004]], "relaxed_in": "r²SCAN", "starting_structure": "a calculated one from the Alexandria database"}, "ground_state": {"method": "r²SCAN", "program": "our DFT code", "energy_above_hull_meV_per_atom": 21, "magnetic_order": "none"}, "run_times": {"this_property": ["Our DFT code, r²SCAN single point with Bader charges (10 atoms, 392 k-points): 25 s on 4 vCPUs (AMD EPYC)."]}}